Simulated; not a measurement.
{"formula": "CaFeRhAs2", "space_group": "I-4m2", "property": "magnetocrystalline anisotropy and orbital moments", "method": {"name": "r²SCAN with spin–orbit coupling, in the projected form, by second variation, summed by tetrahedra", "program": "dft", "known_error": "On 20 ferromagnetic metals in our tests, given their measured structures and orders, it had the measured easy direction for 16 and the anisotropy constant within a factor of two for 10, but another order can reverse its sign. r²SCAN has no unique form for spins that can tilt. On 60 random magnets with small cells, in the DFT code but with smearing, older PAW data and coarser k-meshes, the spin–orbit part in its multicollinear form, which we trust less, differed from the projected form's by a median of 21%, and had the other sign for 6. In the projected form, second variation came within 10% of self-consistent runs for 56 of the 58 of those that had both."}, "notes": ["These values belong to the calculated collinear order, which may well not be the real one, and another order would have others.", "In the calculated order, spins are opposed in all of the Fe–Fe pairs at 4.14 Å and in none at 5.85 Å. The real crystal's pattern can be another.", "The anisotropy is for 0 K, and includes the dipolar energy. We haven't tested the orbital moments against measurements.", "The remaining notes are on the crystal's structure and ground state.", "r²SCAN puts the magnetic metals Cr, Fe and Co too low in energy beside many of their compounds, so one that has been made can seem unstable, most of all where that element is among its competing phases.", "r²SCAN can give a metal moments that are too large, or that the real one lacks, and can choose the wrong order."], "caution": "The crystal's structure or ground state is in some doubt; see the notes after the results.", "structure": {"cell": {"a": 4.137, "c": 10.545}, "sites": [["Ca", "2a", 0, 0, 0], ["Fe", "2c", 0, 0.5, 0.25], ["Rh", "2d", 0, 0.5, 0.75], ["As", "4e", 0, 0, 0.3686]], "relaxed_in": "r²SCAN", "starting_structure": "a calculated one, made by putting other elements into a structure from the Materials Project or the Crystallography Open Database and relaxing it with the learned potential PET-OMat"}, "values": {"anisotropy_constant_MJ_per_m3": 0.31, "anisotropy_energy_meV_per_magnetic_atom": 0.18, "easy_axis": "[1 −1 0]", "hard_axis": "[110]", "direction_is_clear_of_the_k_point_error": true, "orbital_moments_μB": {"spins along [1 −1 0]": {"Fe": 0.069}, "spins along c": {"Fe": 0.047}}}, "ground_state": {"method": "r²SCAN", "program": "dft", "energy_above_hull_meV_per_atom": 69, "magnetic_order": "antiferromagnetic"}, "notes_on_the_results": {"notes": ["Spin–orbit coupling is added to the collinear state by second variation. In r²SCAN the spin moments within atomic spheres are Fe ±2.62 μB.", "The easiest direction is [1 −1 0]. Spins along c cost 0.176 meV per magnetic atom more, and along [110], the hardest, 0.339. The barrier between the first two is K = 0.313 MJ/m³, to within about 0.082 from the k-points and how they are summed. The order has less symmetry than the crystal, and this is for the domain whose spins are reversed by the shortest step along [1 −1 1] and kept by that along [111].", "In meV per magnetic atom, the energy along c less that along [1 −1 0] is made of +0.121 from spin–orbit coupling in second variation with smearing, +0.066 from removing the smearing and −0.011 from the dipolar fields between the atoms (without a sample's shape). Half the change in each element's spin–orbit energy is Ca +0.004, Fe +0.190, Rh −0.109, As +0.056. That splits what two elements cause together equally between them, and would add up to the first part if second order were exact. The shares leave out what removing the smearing adds, so they are at best a rough guide to which element causes the anisotropy.", "Orbital moments are means over a site's atoms, projected on orthogonalised (Löwdin) atomic orbitals, in second variation, and positive where parallel to the atom's spin.", "The dipolar part is summed over the spin density of the run without spin–orbit coupling. It leaves out each atom's field on itself, taking an atom to be all the points that lie nearest to it.", "In its projected form, r²SCAN sees the spin density only along the direction that is being tested, so a tilt of the spins away from that direction has no exchange field.", "The finest k-mesh has 2,400 points. The directions' energies are summed on it by tetrahedra, which have no smearing but converge more slowly with the k-mesh. The density, the spin and orbital moments and the elements' shares have a Gaussian smearing of 0.1 eV. The PAW data and the cutoff, of 561 eV, are the defaults of the DFT code.", "The remaining notes are on the crystal's structure and ground state.", "In its magnetic order, a distortion strains the crystal by up to 0.2%, which is averaged out in the structure that is given."]}, "run_times": {"this_property": ["r²SCAN single point (10 atoms, 300 k-points, spin-polarised): 23 s on 8 vCPUs (Intel Xeon).", "NumPy and SciPy, dipolar sum over the spin density: 3 s on 8 vCPUs (Intel Xeon).", "r²SCAN single point with force-theorem magnetic anisotropy, continued from the converged state (10 atoms, 300 k-points, 2,400-point k-mesh for the non-self-consistent bands, spin-polarised): 5.7 min on 8 vCPUs (Intel Xeon).", "Together these used 49 vCPU-minutes."]}}